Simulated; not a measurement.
{"formula": "Mg8In5Ga", "space_group": "I-4", "property": "plasma frequency and Fermi velocity", "method": {"name": "r²SCAN", "program": "The DFT code and BoltzTraP2 26.3.1", "known_error": "In our tests on 28 metals, its plasma frequencies missed the measured ones by 13% in the median and were mostly too high, most of all in the magnets Fe and FeSn, at 1.7 and 2.6 times the measured."}, "notes": ["BoltzTraP2 interpolated the bands from 708 irreducible k-points. The sums over the Fermi surface are at 300 K, without spin–orbit coupling. The plasma frequency is Drude's, unscreened. All electrons are taken to have one mean free path λ, which isn't calculated. Correlations that make electrons heavier are left out."], "structure": {"cell": {"a": 8.581, "c": 8.877}, "sites": [["Mg", "8g", 0.0626, 0.3275, 0.9182], ["Mg", "8g", 0.0902, 0.1951, 0.2516], ["In", "2a", 0, 0, 0], ["In", "8g", 0.1021, 0.2138, 0.5855], ["Ga", "2c", 0, 0.5, 0.25]], "relaxed_in": "r²SCAN", "starting_structure": "a calculated one from the Alexandria database"}, "values": {"plasma_frequency_eV": 4.55, "rms_fermi_velocity_1e5_m_per_s": 6.8, "resistivity_times_mean_free_path_1e-16_ohm_m2": 18.2, "lowest_plasma_frequency_eV": 4.34, "highest_plasma_frequency_eV": 4.93, "resistivity_times_mean_free_path_along_best_axis_1e-16_ohm_m2": 17.6, "resistivity_times_mean_free_path_along_worst_axis_1e-16_ohm_m2": 18.5}, "ground_state": {"method": "r²SCAN", "program": "dft", "energy_above_hull_meV_per_atom": 103, "magnetic_order": "none"}, "notes_on_the_results": {"notes": ["The plasma frequency is 4.34 eV in the ab plane and 4.93 along c, with a root mean square of 4.55. On their own k-mesh, these sums have 0.40 states per eV and atom at the Fermi level.", "The resistivity times λ is 18.5 × 10⁻¹⁶ Ω m² in the ab plane and 17.6 along c, with a harmonic mean of 18.2."]}, "run_times": {"this_property": ["r²SCAN single point with band energies, 7 runs (14 atoms, 192 k-points): from 16 s (bands at 36 k-points) to 63 s (bands at 320 k-points) on 16 vCPUs (Intel Xeon), summing to 5.1 min.", "BoltzTraP2, band interpolation and Boltzmann transport, 4 runs (14 atoms): from 8 s (7 bands, 36 irreducible k-points) to 13 s (7 bands, 242 irreducible k-points) on 4 vCPUs (Intel Xeon), summing to 43 s.", "Together these used 84 vCPU-minutes."]}}